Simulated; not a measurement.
{"formula": "Na2MgNiF6", "space_group": "P2_1/c", "property": "relaxed structure and formation energy", "method": {"name": "r²SCAN+U (U = 2.4 eV on Ni)", "program": "dft", "known_error": "On oxides and halides with a U in our tests, it missed measured formation enthalpies by 0.03 eV per atom and volumes by 1% on average. Its competing phases and elements may have used any of our builds. Put on one zero, their energies agreed within 0.13 meV per atom in nine of ten, but about one magnetic run in fifty ended in another state."}, "notes": ["A learned potential took the relaxation's first steps, and DFT finished it. No distortion of lower symmetry was looked for, except any that an order of spins or orbitals brings, so the crystal may be unstable against one.", "The hull is built from a list of measured and predicted phases of these elements, in the same method. Most of those were relaxed by a learned potential and then loosely by DFT, which in a few left the potential's cell as it was.", "The energies of the metals with a U, and of O₂, F₂ and Cl₂, each have a shift that is fitted to measured formation enthalpies.", "In our tests on fluorides of Cr and Co, the method favoured the metal's higher valence by about 0.2 eV per metal atom, which bears on the energy above the hull.", "A label such as F1 counts that element's sites, in the structure's order.", "The formation energy is relative to bcc Na, hcp Mg, Ni's fitted energy and F₂'s fitted energy.", "Our list of phases has no other structure of this formula, so none was compared.", "In our tests on five chlorides and bromides, the gap in r²SCAN with a U was up to 1.5 eV too narrow. We have tested no fluoride, whose gap may be several eV too narrow.", "r²SCAN+U can choose the wrong magnetic order, or give one to a crystal that really has none."], "caution": "Some of these results are doubtful; see the notes after them.", "structure": {"cell": {"a": 5.326, "b": 5.509, "c": 9.303, "beta": 124.8}, "sites": [["Na", "4e", 0.2658, 0.0565, 0.75], ["Mg", "2a", 0, 0, 0], ["Ni", "2d", 0.5, 0, 0.5], ["F", "4e", 0.148, 0.0333, 0.2482], ["F", "4e", 0.2493, 0.7042, 0.0526], ["F", "4e", 0.3511, 0.2003, 0.052]], "relaxed_in": "r²SCAN+U (U = 2.4 eV on Ni)", "before_relaxation": {"source": "a calculated one from the Alexandria database", "space_group": "P2_1/c", "cell": {"a": 5.411, "b": 5.578, "c": 9.456, "beta": 124.82}, "sites": [["Na", "4e", 0.2633, 0.0519, 0.7499], ["Mg", "2a", 0, 0, 0], ["Ni", "2d", 0.5, 0, 0.5], ["F", "4e", 0.1516, 0.0322, 0.2485], ["F", "4e", 0.2488, 0.7042, 0.0509], ["F", "4e", 0.3492, 0.2012, 0.0506]]}}, "values": {"formation_energy_eV_per_atom": -3.065, "energy_above_hull_meV_per_atom": 3, "band_gap_eV": 5.49, "gap_is_direct": true, "least_direct_gap_eV": 5.49, "density_g_per_cm3": 3.6, "volume_Å3_per_atom": 11.21, "magnetic_order": "antiferromagnetic", "kind_of_order_is_decided_in_this_method": false, "net_moment_μB_per_formula_unit": 0.0, "dimensions_of_bonding": 3, "is_polar": false, "nearest_neighbours_Å": {"Mg–F": 1.98, "Ni–F": 2.01, "Na–F": 2.27}, "neighbours": {"Na": "8 F at 2.27 to 2.70 Å [1 more F at 3.15 Å]", "Mg": "6 F at 1.98 Å [MgF₆ octahedron]", "Ni": "6 F at 2.01 Å [NiF₆ octahedron]", "F1": "1 Mg at 1.98 Å, 1 Ni at 2.01 Å and 2 Na at 2.27 and 2.34 Å", "F2": "1 Mg at 1.98 Å, 1 Ni at 2.01 Å and 3 Na (1 at 2.29, 1 at 2.52 and 1 at 2.70 Å)", "F3": "1 Mg at 1.98 Å, 1 Ni at 2.01 Å and 3 Na (1 at 2.30, 1 at 2.52 and 1 at 2.70 Å)"}, "shortest_distances_of_other_pairs_Å": {"Na–Ni": 3.1, "Na–Mg": 3.1, "Na–Na": 3.72, "Mg–Ni": 3.82}, "lowest_mixture_of_other_formulas": [{"formula": "NaMgF3", "space_group": "Pnma", "share_of_atoms": 0.5, "formation_energy_eV_per_atom": -3.526, "structure_is_from": "the Materials Project"}, {"formula": "NaNiF3", "space_group": "Pnma", "share_of_atoms": 0.5, "formation_energy_eV_per_atom": -2.61, "structure_is_from": "the Materials Project"}], "energy_above_that_mixture_meV_per_atom": 3}, "notes_on_the_results": {"notes": ["The lowest orders that were compared lie within 1 meV per magnetic atom of each other, so in this method the crystal would order only below about 10 K, if at all, unless other pairs of spins couple more strongly.", "Through its 8 F, Na shares faces with 1 Mg and 1 Ni, edges with 4 Na, 2 Mg and 2 Ni, and corners with 6 Na, 1 Mg and 1 Ni. Through its 6 F, Mg shares faces with 2 Na, edges with 4 Na, and corners with 2 Na and 6 Ni. Through its 6 F, Ni shares faces with 2 Na, edges with 4 Na, and corners with 2 Na and 6 Mg.", "The magnetic order is undecided, since the lowest states are too close to rank with confidence.", "The gap depends on the order: in r²SCAN+U and on the same k-points, another state, with a net moment of 2.0 μB per formula unit, has a gap that is 0.08 eV narrower.", "Occupations of the d shells' natural orbitals, out of 1 for each spin, with U = 2.4 eV on Ni: Ni, majority 1.00 × 5 and minority 1.00 × 3, 0.10 × 2.", "The band gap is direct, at the zone-boundary point k = (0.5, 0.5, −0.5). Here k is in the reciprocal axes of the conventional cell."]}, "run_times": {"relaxation_and_ground_state": ["The learned potential PET-OMat, first guess at the structure, which DFT may not use (20 atoms): 10 s on 4 vCPUs (AMD EPYC).", "r²SCAN+U single point, 7 runs (20 atoms): from 15 s (36 k-points, light settings) to 28 s (36 k-points, spin-polarised) on 4 vCPUs (Intel Xeon), summing to 2.4 min.", "r²SCAN+U single point, 9 runs (spin-polarised): from 6 s (40 atoms, 16 k-points, light settings) to 43 s (20 atoms, 200 k-points) on 16 vCPUs, summing to 2.2 min.", "r²SCAN+U relaxation (20 atoms, 36 k-points, spin-polarised, 5 steps): 14 s on 16 vCPUs (Intel Xeon).", "r²SCAN+U single point with band energies, 3 runs (20 atoms, 200 k-points, spin-polarised): from 27 s (bands at 52 k-points) to 38 s (bands at 153 k-points) on 16 vCPUs (Intel Xeon), summing to 96 s.", "Together these used 75 vCPU-minutes."]}}